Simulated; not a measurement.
{"formula": "Sc4Cr2Si3C3", "space_group": "C2/c", "property": "altermagnetism and spin splitting", "method": {"name": "r²SCAN", "program": "dft", "known_error": "Its classing of a given order agreed with a second analysis for all 137 antiferromagnets in our tests, so it is as sure as the calculated order and structure."}, "notes": ["The remaining notes are on the crystal's structure and ground state.", "r²SCAN puts the magnetic metals Cr, Fe and Co too low in energy beside many of their compounds, so one that has been made can seem unstable, most of all where that element is among its competing phases.", "r²SCAN can give a metal moments that are too large, or that the real one lacks, and can choose the wrong order."], "structure": {"cell": {"a": 9.519, "b": 5.523, "c": 13.125, "beta": 103.98}, "sites": [["Sc", "8f", 0.1169, 0.0772, 0.0998], ["Sc", "8f", 0.2133, 0.0864, 0.4002], ["Cr", "8f", 0.0615, 0.413, 0.9219], ["Si", "4e", 0, 0.8363, 0.25], ["Si", "8f", 0.1268, 0.4595, 0.2489], ["C", "4c", 0.25, 0.25, 0], ["C", "8f", 0.0772, 0.2685, 0.5]], "relaxed_in": "r²SCAN", "starting_structure": "a calculated one from the Open Quantum Materials Database"}, "values": {"is_altermagnet": false, "largest_spin_moment_within_a_sphere_μB": 1.33, "best_other_order_less_best_altermagnet_meV_per_magnetic_atom": -37}, "ground_state": {"method": "r²SCAN", "program": "dft", "energy_above_hull_meV_per_atom": 56, "magnetic_order": "antiferromagnetic"}, "notes_on_the_results": {"notes": ["In the calculated order, spins are opposed in all of the Cr–Cr pairs at 2.77 Å. The real crystal's pattern can be another.", "It isn't an altermagnet, since an inversion takes one spin's atoms to the other's, which makes the two spins' bands the same at every k-point. Of the orders that were searched, the best altermagnet lies 37 meV per Cr higher. That compares the best order of each sort on the structure and k-points of the search's rougher runs, and so leaves out what each gains by relaxing."]}}